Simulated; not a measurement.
{"formula": "RbAg3ZrSe4", "space_group": "P-43m", "property": "effective masses", "method": {"name": "r²SCAN+rVV10 without spin–orbit coupling or phonons, as the bare bands' conductivity masses, averaged over each edge's carriers at 300 K", "program": "The DFT code and BoltzTraP2 26.3.1", "known_error": "In our tests against HSE06 with spin–orbit coupling, r²SCAN's mean masses were 8% off for the electrons of 12 semiconductors and 13% off for the holes of nine, which were mostly too light."}, "notes": ["The distance to the next band is the least at one k-point, among the states within 0.1 eV of the edge.", "Spin–orbit coupling splits a degenerate valence top, and in our tests on nine cubic crystals made the holes' density-of-states mass 1.8 times lighter.", "The remaining notes are on the crystal's structure and ground state.", "r²SCAN+rVV10 puts Cu's and Ag's filled d levels too high, so such a compound's gap is typically 0.6 to 1.1 eV too narrow, and can close."], "values": {"electron_mass_mₑ": 0.31, "electron_density_of_states_mass_mₑ": 0.3, "effective_density_of_conduction_states_at_300_K_per_cm3": 4.1e+18, "conduction_bottom_at": "Γ", "distance_to_the_next_conduction_band_eV": 1.22, "hole_mass_mₑ": 0.86, "hole_density_of_states_mass_mₑ": 2.1, "effective_density_of_valence_states_at_300_K_per_cm3": 7.8e+19, "valence_top_at": "R", "distance_to_the_next_valence_band_eV": 0.0}, "structure": {"cell": {"a": 6.521}, "sites": [["Rb", "1a", 0, 0, 0], ["Ag", "3c", 0, 0.5, 0.5], ["Zr", "1b", 0.5, 0.5, 0.5], ["Se", "4e", 0.2769, 0.2769, 0.2769]], "relaxed_in": "r²SCAN+rVV10", "starting_structure": "a calculated one from the Open Quantum Materials Database"}, "ground_state": {"method": "r²SCAN+rVV10", "program": "dft", "energy_above_hull_meV_per_atom": 103, "magnetic_order": "none"}, "notes_on_the_results": {"notes": ["Three bands meet at the valence top, to within 5 meV."]}, "run_times": {"this_property": ["r²SCAN+rVV10 single point with band energies, 2 runs (9 atoms, 32 k-points): 13 s (bands at 19 k-points) and 24 s (bands at 57 k-points) on 4 vCPUs.", "r²SCAN+rVV10 single point with band energies, 4 runs (9 atoms, 32 k-points): from 11 s (bands at 84 k-points) to 32 s (bands at 320 k-points) on 16 vCPUs (Intel Xeon), summing to 84 s.", "BoltzTraP2, band interpolation and Boltzmann transport (9 atoms, 4 bands, 238 irreducible k-points): 5 s on 4 vCPUs (AMD EPYC).", "Together these used 25 vCPU-minutes."]}}